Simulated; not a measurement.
{"material": "Ge/Si₀.₃₄₃₇₅Ge₀.₆₅₆₂₅ on Ge(110)", "family": "junctions of silicon, germanium and tin", "design": {"substrate": "Ge", "face": "110", "first": "Ge", "second": "Si0.34375Ge0.65625"}, "junction": "Ge/Si₀.₃₄₃₇₅Ge₀.₆₅₆₂₅ on Ge(110)", "substrate": "Ge", "face": "110", "method": "VASP. Each layer is strained to the substrate's lattice and relaxed in r²SCAN+rVV10. Its band edges are HSE06's, plus the shift that spin–orbit coupling gives the valence edge in r²SCAN. A superlattice of the two, relaxed in r²SCAN, lines them up. An alloy's conduction edge is the centre of its lowest unfolded valley. Its valence edge comes from the centre of its cell's three top levels, split again by the standard three-band formula, with its parents' calculated splitting under this strain and the cell's own strength of spin–orbit coupling.", "check_against_measurements": {"summary": "Against 19 measured junctions on (001), the barrier for holes missed by 0.10 eV on average, which passed narrowly. Most were measured by only one laboratory each, 17 have pure silicon as one side, and only three differ in tin, by up to 10%. The four barriers for electrons all join silicon to alloys with at most 35% germanium, so those in germanium-rich or tin alloys are unchecked, as are junctions of germanium with its tin alloys, the (110) face and the gaps.", "properties": {"barrier for holes": {"bar": "met", "least_change_taken_as_resolved": "0.2 eV"}, "barrier for electrons": {"bar": "missed, with only four measured junctions against the six needed, though those were 0.05 eV off on average", "least_change_taken_as_resolved": "0.2 eV"}}}, "limits": "The atoms are at rest and the interfaces abrupt. Each layer is taken as coherent and uniform, whether or not it could be grown so. This method's gaps are mostly too small, by up to about 0.3 eV in cubic III–V compounds, 0.5 in cubic II–VI ones and 0.9 in ZnO, so it can close a narrow gap that is really open. Against the centre of the top levels in cells of 256 atoms, in r²SCAN without spin–orbit coupling, an alloy's valence edge was mostly within 0.04 eV, but up to 0.12 too low in alloys of very unlike anions, whose highest, partly localised level lay up to 0.18 above it. The small cell also mixes the valleys, so the conduction edge can lie 0.3 eV above the cell's lowest level, and is then uncertain by about 0.1.", "definition": "A barrier is the step in energy that a carrier meets in passing from the first layer into the second, as the mean of the superlattice's two interfaces. For electrons it is the second layer's conduction edge less the first's, and for holes the first layer's valence edge less the second's.", "barriers_eV": {"HSE06": {"electrons": -0.037, "holes": 0.164}, "HSE06 with spin–orbit coupling": {"electrons": -0.037, "holes": 0.223}}, "alignment_as_calculated": "of type II, with electrons in the second layer and holes in the first, whose edges lie 0.68 eV apart, though its smaller barrier is near enough to zero for the method's error to change the type", "first_layer": {"material": "Ge", "cell": "four atoms", "unstrained_a_by_Vegards_law_A": 5.65, "mean_strain_in_plane_percent": 0.0, "strain_along_growth_axis_percent": -0.0, "mean_tensile_stress_in_plane_GPa": -0.1, "mean_bond_lengths_A": {"Ge–Ge": 2.447}, "band_gap_eV": {"HSE06": 0.812, "HSE06 with spin–orbit coupling": 0.716}, "HSE06_valleys_above_conduction_edge_eV": {"L": [-0.0, -0.0, 0.0, 0.0], "Γ": [0.09], "Δ": [0.24, 0.24, 0.24], "X": [0.44, 0.44, 0.44]}, "r2SCAN_splitting_of_top_two_valence_bands_eV": 0.0, "structure_before_relaxing": {"cell_A": [[3.995, 0.0, 0.0], [0.0, 5.65, 0.0], [0.0, 0.0, 3.995]], "symbols": ["Ge", "Ge", "Ge", "Ge"], "positions_A": [[0.0, 0.0, 0.999], [0.0, 1.412, 2.996], [1.998, 2.825, 2.996], [1.998, 4.238, 0.999]]}, "structure_after_relaxing": {"cell_A": [[3.995, 0.0, 0.0], [0.0, 5.65, 0.0], [0.0, 0.0, 3.995]], "symbols": ["Ge", "Ge", "Ge", "Ge"], "positions_A": [[0.0, 0.0, 0.999], [0.0, 1.412, 2.996], [1.998, 2.825, 2.996], [1.998, 4.238, 0.999]]}}, "second_layer": {"material": "Si0.34375Ge0.65625", "cell": "one special quasirandom structure of 32 atoms", "unstrained_a_by_Vegards_law_A": 5.575, "mean_strain_in_plane_percent": 1.35, "strain_along_growth_axis_percent": -0.73, "mean_tensile_stress_in_plane_GPa": 2.7, "mean_bond_lengths_A": {"Ge–Ge": 2.457, "Si–Ge": 2.418, "Si–Si": 2.381}, "band_gap_eV": {"HSE06": 0.939, "HSE06 with spin–orbit coupling": 0.902}, "HSE06_valleys_above_conduction_edge_eV": {"Δ": [0.0, 0.0, 0.03], "L": [0.03, 0.0, 0.21, 0.22], "X": [0.13, 0.12, 0.07], "Γ": [0.69]}, "splitting_of_top_two_valence_bands_from_its_parents_under_this_strain_eV": 0.127, "small_cells_own_highest_level_above_the_valence_edge_eV": 0.017, "structure_before_relaxing": {"cell_A": [[7.99, 0.0, 0.0], [0.0, 11.3, 0.0], [0.0, 0.0, 7.821]], "symbols": ["Ge", "Ge", "Ge", "Si", "Ge", "Ge", "Ge", "Ge", "Si", "Ge", "Ge", "Ge", "Si", "Si", "Ge", "Ge", "Ge", "Ge", "Si", "Ge", "Ge", "Si", "Si", "Ge", "Si", "Si", "Si", "Ge", "Ge", "Ge", "Si", "Ge"], "positions_A": [[0.0, 0.0, 0.978], [0.0, 1.412, 2.933], [1.998, 2.825, 2.933], [1.998, 4.238, 0.978], [0.0, 0.0, 4.888], [0.0, 1.412, 6.844], [1.998, 2.825, 6.844], [1.998, 4.238, 4.888], [0.0, 5.65, 0.978], [0.0, 7.062, 2.933], [1.998, 8.475, 2.933], [1.998, 9.888, 0.978], [0.0, 5.65, 4.888], [0.0, 7.062, 6.844], [1.998, 8.475, 6.844], [1.998, 9.888, 4.888], [3.995, 0.0, 0.978], [3.995, 1.412, 2.933], [5.993, 2.825, 2.933], [5.993, 4.238, 0.978], [3.995, 0.0, 4.888], [3.995, 1.412, 6.844], [5.993, 2.825, 6.844], [5.993, 4.238, 4.888], [3.995, 5.65, 0.978], [3.995, 7.062, 2.933], [5.993, 8.475, 2.933], [5.993, 9.888, 0.978], [3.995, 5.65, 4.888], [3.995, 7.062, 6.844], [5.993, 8.475, 6.844], [5.993, 9.888, 4.888]]}, "structure_after_relaxing": {"cell_A": [[7.99, 0.0, 0.0], [0.0, 11.3, 0.0], [0.0, 0.0, 7.827]], "symbols": ["Ge", "Ge", "Ge", "Si", "Ge", "Ge", "Ge", "Ge", "Si", "Ge", "Ge", "Ge", "Si", "Si", "Ge", "Ge", "Ge", "Ge", "Si", "Ge", "Ge", "Si", "Si", "Ge", "Si", "Si", "Si", "Ge", "Ge", "Ge", "Si", "Ge"], "positions_A": [[-0.017, -0.015, 0.983], [-0.03, 1.449, 2.927], [1.988, 2.866, 2.905], [2.0, 4.305, 0.974], [-0.013, -0.009, 4.888], [-0.028, 1.446, 6.857], [2.025, 2.843, 6.879], [1.974, 4.286, 4.897], [0.01, 5.637, 0.951], [-0.027, 7.035, 2.931], [2.026, 8.435, 2.931], [1.999, 9.896, 0.974], [-0.016, 5.658, 4.921], [-0.028, 7.033, 6.854], [1.966, 8.429, 6.852], [2.003, 9.891, 4.895], [4.014, 0.011, 0.948], [4.023, 1.455, 2.932], [5.999, 2.845, 2.93], [5.988, 4.252, 0.975], [4.01, 0.016, 4.923], [4.024, 1.453, 6.853], [5.968, 2.822, 6.855], [6.017, 4.227, 4.897], [3.984, 5.644, 1.002], [4.022, 7.055, 2.905], [5.967, 8.426, 2.926], [5.993, 9.835, 0.974], [4.012, 5.664, 4.866], [4.022, 7.058, 6.879], [6.021, 8.421, 6.857], [5.988, 9.829, 4.895]]}}, "superlattice_before_relaxing": {"cell_A": [[7.99, 0.0, 0.0], [0.0, 11.3, 0.0], [0.0, 0.0, 31.635]], "symbols": ["Ge", "Ge", "Ge", "Ge", "Ge", "Ge", "Ge", "Ge", "Ge", "Ge", "Ge", "Ge", "Ge", "Ge", "Ge", "Ge", "Ge", "Ge", "Ge", "Ge", "Ge", "Ge", "Ge", "Ge", "Ge", "Ge", "Ge", "Ge", "Ge", "Ge", "Ge", "Ge", "Ge", "Ge", "Ge", "Ge", "Ge", "Ge", "Ge", "Ge", "Ge", "Ge", "Ge", "Ge", "Ge", "Ge", "Ge", "Ge", "Ge", "Ge", "Ge", "Ge", "Ge", "Ge", "Ge", "Ge", "Ge", "Ge", "Ge", "Ge", "Ge", "Ge", "Ge", "Ge", "Ge", "Ge", "Ge", "Si", "Ge", "Ge", "Ge", "Ge", "Si", "Ge", "Ge", "Ge", "Si", "Si", "Ge", "Ge", "Ge", "Ge", "Si", "Ge", "Ge", "Si", "Si", "Ge", "Si", "Si", "Si", "Ge", "Ge", "Ge", "Si", "Ge", "Ge", "Ge", "Ge", "Si", "Ge", "Ge", "Ge", "Ge", "Si", "Ge", "Ge", "Ge", "Si", "Si", "Ge", "Ge", "Ge", "Ge", "Si", "Ge", "Ge", "Si", "Si", "Ge", "Si", "Si", "Si", "Ge", "Ge", "Ge", "Si", "Ge"], "positions_A": [[7.99, 0.0, 0.999], [7.99, 1.412, 2.996], [1.998, 2.825, 2.996], [1.998, 4.238, 0.999], [7.99, 0.0, 4.994], [7.99, 1.412, 6.992], [1.998, 2.825, 6.992], [1.998, 4.238, 4.994], [7.99, 0.0, 8.989], [7.99, 1.412, 10.987], [1.998, 2.825, 10.987], [1.998, 4.238, 8.989], [7.99, 0.0, 12.984], [7.99, 1.412, 14.982], [1.998, 2.825, 14.982], [1.998, 4.238, 12.984], [7.99, 5.65, 0.999], [7.99, 7.062, 2.996], [1.998, 8.475, 2.996], [1.998, 9.888, 0.999], [7.99, 5.65, 4.994], [7.99, 7.062, 6.992], [1.998, 8.475, 6.992], [1.998, 9.888, 4.994], [7.99, 5.65, 8.989], [7.99, 7.062, 10.987], [1.998, 8.475, 10.987], [1.998, 9.888, 8.989], [7.99, 5.65, 12.984], [7.99, 7.062, 14.982], [1.998, 8.475, 14.982], [1.998, 9.888, 12.984], [3.995, 0.0, 0.999], [3.995, 1.412, 2.996], [5.993, 2.825, 2.996], [5.993, 4.238, 0.999], [3.995, 0.0, 4.994], [3.995, 1.412, 6.992], [5.993, 2.825, 6.992], [5.993, 4.238, 4.994], [3.995, 0.0, 8.989], [3.995, 1.412, 10.987], [5.993, 2.825, 10.987], [5.993, 4.238, 8.989], [3.995, 0.0, 12.984], [3.995, 1.412, 14.982], [5.993, 2.825, 14.982], [5.993, 4.238, 12.984], [3.995, 5.65, 0.999], [3.995, 7.062, 2.996], [5.993, 8.475, 2.996], [5.993, 9.888, 0.999], [3.995, 5.65, 4.994], [3.995, 7.062, 6.992], [5.993, 8.475, 6.992], [5.993, 9.888, 4.994], [3.995, 5.65, 8.989], [3.995, 7.062, 10.987], [5.993, 8.475, 10.987], [5.993, 9.888, 8.989], [3.995, 5.65, 12.984], [3.995, 7.062, 14.982], [5.993, 8.475, 14.982], [5.993, 9.888, 12.984], [7.974, 11.285, 16.963], [7.96, 1.449, 18.908], [1.988, 2.866, 18.886], [2.0, 4.305, 16.954], [7.977, 11.291, 20.868], [7.962, 1.446, 22.837], [2.025, 2.843, 22.86], [1.974, 4.286, 20.878], [0.01, 5.637, 16.931], [7.964, 7.035, 18.912], [2.026, 8.435, 18.912], [1.999, 9.896, 16.955], [7.974, 5.658, 20.901], [7.962, 7.033, 22.834], [1.966, 8.429, 22.832], [2.003, 9.891, 20.876], [4.014, 0.011, 16.928], [4.023, 1.455, 18.912], [5.999, 2.845, 18.911], [5.988, 4.252, 16.955], [4.01, 0.016, 20.904], [4.024, 1.453, 22.833], [5.968, 2.822, 22.835], [6.017, 4.227, 20.878], [3.984, 5.644, 16.983], [4.022, 7.055, 18.885], [5.967, 8.426, 18.906], [5.993, 9.835, 16.955], [4.012, 5.664, 20.847], [4.022, 7.058, 22.86], [6.021, 8.421, 22.837], [5.988, 9.829, 20.875], [7.974, 11.285, 24.79], [7.96, 1.449, 26.735], [1.988, 2.866, 26.713], [2.0, 4.305, 24.782], [7.977, 11.291, 28.695], [7.962, 1.446, 30.664], [2.025, 2.843, 30.687], [1.974, 4.286, 28.705], [0.01, 5.637, 24.758], [7.964, 7.035, 26.739], [2.026, 8.435, 26.739], [1.999, 9.896, 24.782], [7.974, 5.658, 28.728], [7.962, 7.033, 30.662], [1.966, 8.429, 30.659], [2.003, 9.891, 28.703], [4.014, 0.011, 24.755], [4.023, 1.455, 26.739], [5.999, 2.845, 26.738], [5.988, 4.252, 24.782], [4.01, 0.016, 28.731], [4.024, 1.453, 30.66], [5.968, 2.822, 30.662], [6.017, 4.227, 28.705], [3.984, 5.644, 24.81], [4.022, 7.055, 26.712], [5.967, 8.426, 26.734], [5.993, 9.835, 24.782], [4.012, 5.664, 28.674], [4.022, 7.058, 30.687], [6.021, 8.421, 30.664], [5.988, 9.829, 28.703]]}, "superlattice_after_relaxing": {"cell_A": [[7.99, 0.0, 0.0], [0.0, 11.3, 0.0], [0.0, 0.0, 31.635]], "symbols": ["Ge", "Ge", "Ge", "Ge", "Ge", "Ge", "Ge", "Ge", "Ge", "Ge", "Ge", "Ge", "Ge", "Ge", "Ge", "Ge", "Ge", "Ge", "Ge", "Ge", "Ge", "Ge", "Ge", "Ge", "Ge", "Ge", "Ge", "Ge", "Ge", "Ge", "Ge", "Ge", "Ge", "Ge", "Ge", "Ge", "Ge", "Ge", "Ge", "Ge", "Ge", "Ge", "Ge", "Ge", "Ge", "Ge", "Ge", "Ge", "Ge", "Ge", "Ge", "Ge", "Ge", "Ge", "Ge", "Ge", "Ge", "Ge", "Ge", "Ge", "Ge", "Ge", "Ge", "Ge", "Ge", "Ge", "Ge", "Si", "Ge", "Ge", "Ge", "Ge", "Si", "Ge", "Ge", "Ge", "Si", "Si", "Ge", "Ge", "Ge", "Ge", "Si", "Ge", "Ge", "Si", "Si", "Ge", "Si", "Si", "Si", "Ge", "Ge", "Ge", "Si", "Ge", "Ge", "Ge", "Ge", "Si", "Ge", "Ge", "Ge", "Ge", "Si", "Ge", "Ge", "Ge", "Si", "Si", "Ge", "Ge", "Ge", "Ge", "Si", "Ge", "Ge", "Si", "Si", "Ge", "Si", "Si", "Si", "Ge", "Ge", "Ge", "Si", "Ge"], "positions_A": [[7.983, -0.002, 1.01], [7.988, 1.407, 3.005], [1.996, 2.823, 2.992], [1.995, 4.241, 0.996], [7.991, -0.005, 4.999], [7.99, 1.409, 6.993], [1.997, 2.823, 6.993], [1.998, 4.232, 4.993], [7.989, -0.005, 8.988], [7.989, 1.404, 10.985], [1.997, 2.816, 10.99], [1.998, 4.234, 8.994], [7.994, 0.005, 12.99], [7.993, 1.43, 14.981], [2.0, 2.866, 15.018], [1.997, 4.23, 12.985], [7.98, 5.658, 0.952], [7.988, 7.057, 2.972], [2.0, 8.475, 2.991], [1.996, 9.893, 0.997], [7.991, 5.648, 4.979], [7.99, 7.056, 6.985], [1.997, 8.469, 6.99], [1.997, 9.88, 4.994], [7.989, 5.648, 8.991], [7.99, 7.062, 10.992], [1.997, 8.476, 10.984], [1.997, 9.884, 8.985], [7.993, 5.647, 12.991], [7.994, 7.03, 15.015], [1.999, 8.459, 14.978], [1.996, 9.879, 12.985], [4.006, 0.01, 0.96], [3.997, 1.402, 2.981], [5.993, 2.822, 2.989], [5.993, 4.212, 0.972], [3.994, -0.004, 4.985], [3.995, 1.409, 6.985], [5.993, 2.824, 6.987], [5.992, 4.235, 4.987], [3.995, -0.004, 8.983], [3.996, 1.403, 10.985], [5.992, 2.819, 10.986], [5.992, 4.233, 8.989], [3.991, 0.001, 12.991], [3.993, 1.429, 14.982], [5.991, 2.842, 14.988], [5.993, 4.237, 12.98], [4.003, 5.642, 0.998], [3.997, 7.056, 2.996], [5.991, 8.474, 2.984], [5.997, 9.863, 0.965], [3.994, 5.647, 4.996], [3.995, 7.057, 6.995], [5.992, 8.47, 6.987], [5.993, 9.883, 4.987], [3.996, 5.648, 8.997], [3.995, 7.063, 10.995], [5.993, 8.479, 10.993], [5.993, 9.882, 8.988], [3.993, 5.645, 12.99], [3.991, 7.029, 15.009], [5.991, 8.447, 14.99], [5.994, 9.883, 13.002], [7.98, 11.287, 16.951], [7.961, 1.454, 18.898], [1.99, 2.868, 18.889], [2.001, 4.303, 16.959], [7.975, 11.296, 20.863], [7.961, 1.45, 22.836], [2.026, 2.846, 22.858], [1.973, 4.292, 20.878], [0.019, 5.63, 16.975], [7.964, 7.039, 18.933], [2.024, 8.434, 18.915], [2.001, 9.891, 16.955], [7.973, 5.661, 20.915], [7.962, 7.038, 22.841], [1.966, 8.434, 22.833], [2.003, 9.898, 20.875], [4.006, 0.001, 16.966], [4.023, 1.466, 18.927], [6.0, 2.849, 18.918], [5.99, 4.277, 16.983], [4.012, 0.02, 20.912], [4.025, 1.457, 22.84], [5.967, 2.824, 22.84], [6.018, 4.23, 20.884], [3.977, 5.651, 16.983], [4.021, 7.061, 18.885], [5.968, 8.427, 18.916], [5.989, 9.857, 16.986], [4.013, 5.667, 20.844], [4.023, 7.063, 22.856], [6.022, 8.425, 22.841], [5.988, 9.831, 20.881], [7.973, 11.29, 24.792], [7.96, 1.457, 26.737], [1.989, 2.876, 26.71], [2.001, 4.309, 24.777], [7.973, 11.287, 28.69], [7.959, 1.431, 30.666], [2.024, 2.803, 30.652], [1.974, 4.294, 28.706], [0.011, 5.64, 24.757], [7.963, 7.035, 26.734], [2.027, 8.435, 26.742], [2.0, 9.9, 24.786], [7.972, 5.663, 28.723], [7.959, 7.064, 30.629], [1.965, 8.444, 30.664], [2.005, 9.899, 28.703], [4.015, 0.016, 24.762], [4.024, 1.465, 26.743], [6.0, 2.853, 26.739], [5.989, 4.257, 24.783], [4.015, 0.015, 28.726], [4.027, 1.439, 30.66], [5.969, 2.806, 30.657], [6.017, 4.229, 28.71], [3.983, 5.646, 24.802], [4.022, 7.054, 26.704], [5.966, 8.423, 26.727], [5.993, 9.839, 24.783], [4.014, 5.669, 28.669], [4.026, 7.09, 30.66], [6.024, 8.447, 30.655], [5.987, 9.832, 28.686]]}, "run_times": ["r²SCAN+rVV10 relaxation of a strained layer in VASP, 2 runs (4 to 32 atoms): 65 to 1,851 s each on 16 vCPUs (Intel Xeon).", "r²SCAN and HSE06 levels of a strained layer in VASP, 2 runs (4 to 32 atoms): 246 to 3,178 s each on 16 vCPUs (AMD EPYC, Intel Xeon).", "r²SCAN levels of a strained layer, without and with spin–orbit coupling, in VASP, 2 runs (4 to 32 atoms): 62 to 668 s each on 16 vCPUs (Intel Xeon).", "r²SCAN relaxation of the superlattice in VASP (128 atoms): 5,207 s on 60 vCPUs (AMD EPYC)."]}